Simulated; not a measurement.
{"formula": "ZrTi6Mo2", "space_group": "P-3m1", "property": "electric field gradients and quadrupole couplings", "method": {"name": "r²SCAN", "program": "dft", "known_error": "In our tests on 74 crystals, none a known magnet or with a U, 83 quadrupole couplings lay typically 10% from the measured ones, but small ones can be far off, and in four salts with nearly degenerate d orbitals Fe's Mössbauer splittings were mostly 1.6 to 3 times too large."}, "notes": ["The gradients are for atoms at rest. Vzz is the tensor's principal value of largest size. A coupling is the size of eQVzz/h, for the isotope's tabulated quadrupole moment Q (Stone, IAEA, INDC(NDS)-0833, 2021). A site's number counts its element's sites in the structure's order.", "The gradients are those of the magnetic state, whose order, uneven filling of the orbitals or slight distortion can give a site a gradient or an asymmetry that the structure's symmetry forbids. Where it makes a site's atoms differ, the largest is given. An NQR line leaves out the hyperfine field of that order, which would split it."], "caution": "Some of these results are doubtful; see the notes after them.", "values": {"sites": {"Zr": {"Vzz_1e21_V_per_m2": -10.0, "asymmetry": 0.0, "isotope": "91Zr", "quadrupole_coupling_size_MHz": 42.6, "highest_NQR_line_MHz": 12.8}, "Ti1": {"Vzz_1e21_V_per_m2": 1.51, "asymmetry": 0.0, "Vzz_axis": "along c (along its bonds to Ti and Zr)", "isotope": "49Ti", "quadrupole_coupling_size_MHz": 9.03, "highest_NQR_line_MHz": 1.94}, "Ti2": {"Vzz_1e21_V_per_m2": -2.02, "asymmetry": 0.0, "Vzz_axis": "along c (towards a neighbouring Mo)", "isotope": "49Ti", "quadrupole_coupling_size_MHz": 12.1, "highest_NQR_line_MHz": 2.59}, "Ti3": {"Vzz_1e21_V_per_m2": 0.16, "asymmetry": 0.0, "Vzz_axis": "along c (towards a neighbouring Mo)", "isotope": "49Ti", "quadrupole_coupling_size_MHz": 0.98, "highest_NQR_line_MHz": 0.21}, "Mo": {"Vzz_1e21_V_per_m2": 10.9, "asymmetry": 0.0, "isotope": "95Mo", "quadrupole_coupling_size_MHz": 5.82, "highest_NQR_line_MHz": 1.75}}}, "structure": {"cell": {"a": 4.604, "c": 8.512}, "sites": [["Zr", "1a", 0, 0, 0], ["Ti", "2c", 0, 0, 0.3419], ["Ti", "2d", "1/3", "2/3", 0.1579], ["Ti", "2d", "1/3", "2/3", 0.7718], ["Mo", "2d", "1/3", "2/3", 0.4549]], "relaxed_in": "r²SCAN", "starting_structure": "a calculated one from the Alexandria database"}, "ground_state": {"method": "r²SCAN", "program": "dft", "energy_above_hull_meV_per_atom": 80, "magnetic_order": "ferromagnetic", "kind_of_order_is_decided_in_this_method": false}, "notes_on_the_results": {"notes": ["At Zr and Mo, a coarser mesh of k-points may change the gradient by up to a quarter, or by 0.04 × 10²¹ V/m² where it is small.", "The remaining notes are on the crystal's structure and ground state.", "The magnetic order is undecided, since the lowest states are too close to rank with confidence. DFT often gives a metal weak moments that the real one lacks, so this one's may not be real."]}, "run_times": {"this_property": ["r²SCAN single point with electric field gradients, 2 runs (9 atoms, spin-polarised): 27 s (1,536 k-points) and 94 s (3,087 k-points) on 16 vCPUs (AMD EPYC)."]}}